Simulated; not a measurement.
{"formula": "Ca2AlTiSi2O9F", "space_group": "P1", "property": "lattice thermal conductivity", "of": {"temperature_K": 600}, "method": {"name": "the phonons' Boltzmann equation with three-phonon, four-phonon and isotope scattering, and wave-like tunnelling between branches, on forces from r²SCAN", "program": "The DFT code, phono3py 4.13 and FourPhonon 1.3, with our own scripts for the force constants", "known_error": "In our test of r²SCAN near 300 K on 7 crystals with such strongly damped phonons, it was typically a factor of 1.4 from the measured value, and mostly too low."}, "notes": ["The crystal is taken as perfectly ordered, and any mixing of its elements on one kind of site, as in a solid solution, would usually lower the conductivity, and greatly if their masses differ widely.", "The conductivity is a mean over directions, for the perfect lattice as it is at 0 K, whether or not that survives to this temperature.", "The force constants were fitted to the forces in 296 randomly displaced supercells, with Born charges found by perturbation theory with r²SCAN.", "The strongest bonds set the cubic forces' share, which says little of a loosely held atom.", "The carriers' medians are weighted by the heat that each mode carries, and that of the free path needn't be the product of the other two. These medians follow whichever modes still carry the heat, so more scattering can raise them.", "Branches are counted from the lowest at each wavevector.", "The phonons' mesh has 441 wavevectors, and a listed mode's share of the heat is that of all its equivalent wavevectors together. The modes nearest Γ also stand for the longer waves that the mesh misses, so their shares, and those of the lowest frequencies, depend on the mesh. The four-phonon rates are sampled at random, so the lifetime and share of a mode that is scattered mostly that way can be far off.", "Tunnelling between branches is in the conductivity, and is left out of the shares of the heat and of the medians.", "An element's sites are numbered in the order in which the structure lists them.", "Wavevectors q are in the reciprocal axes of the conventional cell.", "The remaining notes are on the crystal's structure and ground state.", "In a wide-gap oxide of Ti, V, Nb, Ta, Mo or W, the gap in r²SCAN is typically 0 to 15% below the measured edge of absorption, by our tests."], "caution": "Some of these results are doubtful; see the notes after them.", "structure": {"cell": {"a": 5.358, "b": 5.423, "c": 7.043, "alpha": 104.78, "beta": 104.12, "gamma": 105.8}, "sites": [["Ca", "1a", 0, 0, 0], ["Ca", "1a", 0.3387, 0.6746, 0.5297], ["Al", "1a", 0.6697, 0.3357, 0.7703], ["Ti", "1a", 0.6754, 0.3291, 0.2452], ["Si", "1a", 0.3473, 0.6474, 0.0104], ["Si", "1a", 0.9886, 0.0255, 0.5226], ["O", "1a", 0.0405, 0.5762, 0.8498], ["O", "1a", 0.2966, 0.0979, 0.6802], ["O", "1a", 0.3574, 0.4466, 0.1506], ["O", "1a", 0.4187, 0.9559, 0.1724], ["O", "1a", 0.5619, 0.6423, 0.8804], ["O", "1a", 0.7423, 0.2687, 0.0132], ["O", "1a", 0.772, 0.0322, 0.6495], ["O", "1a", 0.9148, 0.7136, 0.3686], ["O", "1a", 0.983, 0.2259, 0.3832], ["F", "1a", 0.5948, 0.4032, 0.5255]], "relaxed_in": "r²SCAN", "starting_structure": "a calculated one from the Materials Project"}, "values": {"conductivity_W_per_m_K": 2.5, "conductivity_by_axis_W_per_m_K": {"a": 2.7, "b": 2.5, "c": 1.9}, "principal_conductivities_W_per_m_K": [1.8, 2.7, 3.0], "isotopically_pure_conductivity_W_per_m_K": 2.5, "conductivity_in_100_nm_grains_W_per_m_K": 2.3, "conductivity_by_axis_within_one_100_nm_grain_W_per_m_K": {"a": 2.6, "b": 2.4, "c": 1.7}, "frequency_below_which_heat_is_carried_in_100_nm_grains_cm-1": {"50%": 135, "90%": 418}, "percent_of_heat_by_the_lowest_three_branches_in_100_nm_grains": 42, "lattice_thermal_diffusivity_mm2_per_s": 0.75, "isochoric_heat_capacity_MJ_per_m3_K": 3.29, "heat_carriers": {"median_free_path_nm": 2.7, "median_speed_km_per_s": 3.4, "median_lifetime_ps": 0.78, "percent_of_heat_capacity_that_carries_half_the_heat": 1.4}, "frequency_below_which_heat_is_carried_cm-1": {"50%": 124, "90%": 400}, "percent_of_heat_by_frequency_cm-1": {"0 to 100": 43, "100 to 200": 29, "200 to 300": 11, "300 to 400": 8, "400 to 500": 5, "500 to 600": 3, "over 600": 3}, "percent_of_heat_by_branch": {"1": 17, "2": 17, "3": 13, "4": 10, "5": 8, "6": 3, "7 to 48": 32}, "modes_that_carry_the_most_heat": [{"branch": 2, "at": "q = (0, 0, 1/7)", "equivalent_wavevectors": 2, "frequency_cm-1": 38, "speed_km_per_s": 5.6, "lifetime_ps": 9.4, "percent_of_heat": 3.4}, {"branch": 1, "at": "q = (0, 0, 1/7)", "equivalent_wavevectors": 2, "frequency_cm-1": 29, "speed_km_per_s": 4.2, "lifetime_ps": 14, "percent_of_heat": 2.7}, {"branch": 2, "at": "q = (1/9, 0, 0)", "equivalent_wavevectors": 2, "frequency_cm-1": 43, "speed_km_per_s": 5.5, "lifetime_ps": 7.0, "percent_of_heat": 2.5}, {"branch": 1, "at": "q = (0, 1/7, 0)", "equivalent_wavevectors": 2, "frequency_cm-1": 38, "speed_km_per_s": 3.8, "lifetime_ps": 12, "percent_of_heat": 2.4}, {"branch": 1, "at": "q = (1/9, 0, 0)", "equivalent_wavevectors": 2, "frequency_cm-1": 28, "speed_km_per_s": 3.7, "lifetime_ps": 14, "percent_of_heat": 2.3}, {"branch": 3, "at": "q = (0, 0, 1/7)", "equivalent_wavevectors": 2, "frequency_cm-1": 57, "speed_km_per_s": 7.0, "lifetime_ps": 4.0, "percent_of_heat": 2.2}, {"branch": 1, "at": "q = (1/9, 0, −1/7)", "equivalent_wavevectors": 2, "frequency_cm-1": 37, "speed_km_per_s": 4.5, "lifetime_ps": 8.4, "percent_of_heat": 2.1}, {"branch": 4, "at": "q = (0, 1/7, 0)", "equivalent_wavevectors": 2, "frequency_cm-1": 87, "speed_km_per_s": 7.9, "lifetime_ps": 1.7, "percent_of_heat": 1.5}], "heat_capacity_weighted_anharmonic_linewidth_percent_of_frequency": 5.6, "cubic_forces_at_classical_thermal_displacements_percent_of_harmonic": 19, "four_phonon_percent_of_heat_carrying_phonons_scattering": 20, "tunnelling_percent_of_conductivity": 41}, "ground_state": {"method": "r²SCAN", "program": "dft", "energy_above_hull_meV_per_atom": 0, "magnetic_order": "none"}, "notes_on_the_results": {"notes": ["The direction of the lowest principal value lies 17° from c.", "The conductivity would be 18% higher without four-phonon scattering, and unchanged in the relaxation-time approximation.", "Our own correction for the longest sound waves, which phono3py's mesh samples poorly, gives 8% of the conductivity.", "The grains' walls are taken to scatter every phonon. The conductivity in grains includes 1.0 W/(m K) of tunnelling, which was calculated again with the walls' scattering added to the modes' widths. The values by axis within one grain include tunnelling.", "Tunnelling isn't calculated again for the mean values without four-phonon scattering and with one isotope of each element, but is held at 1.0 W/(m K).", "By the fitted force constants, the lowest optical mode at Γ is 79 cm⁻¹, moving the atoms mostly along c, with 76% of its kinetic energy on Ca (47% on Ca2 and 29% on Ca1) and 20% on O; and the lowest mode of the waves that double the cell, at q = (0, 1/2, 1/2), is 70 cm⁻¹, with 66% of its kinetic energy on Ca (41% on Ca2 and 25% on Ca1) and 23% on O. A mode can be low because its atoms are heavy, so these shares needn't show which atom is held most loosely.", "At 600 K its phonons are strongly damped. Heat then also shifts their frequencies, which is left out, and can change the value by a third or more.", "A separate calculation of its harmonic spectrum, by frozen waves, found no imaginary mode at its own wavevectors.", "The remaining notes are on the crystal's structure and ground state.", "Learned potentials relaxed some other structures of this formula and put them higher, and DFT didn't calculate them, so one may still be lower."]}, "run_times": {"this_property": ["Drawing of randomly displaced supercells: 3 s on 4 vCPUs (AMD EPYC).", "r²SCAN single point, 204 runs: from 5 s (48 atoms, 12 k-points) to 20 s (80 atoms, 12 k-points) on 16 vCPUs, summing to 34 min.", "r²SCAN single point, 96 runs: from 11 s (48 atoms, 4 k-points) to 21 s (48 atoms, 2×2×2 k-mesh) on 4 vCPUs (AMD EPYC), summing to 25 min.", "r²SCAN DFPT permittivity and Born charges with their ground state (16 atoms, 60 k-points, further k-points of its own for the field's response): 26 s on 16 vCPUs (AMD EPYC).", "phono3py and FourPhonon, phonon Boltzmann transport with three-phonon scattering and randomly sampled four-phonon processes, after a fit of force constants to given forces (16 atoms, 441 three-phonon q-points): 27 min on 32 vCPUs (AMD EPYC).", "Together these used 25 vCPU-hours."]}}